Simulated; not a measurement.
{"material": "amorphous Pr₀.₉Hf₀.₁O₁.₅₅ on InGaAs₂", "family": "amorphous insulators on silicon, germanium and other cubic channels", "design": {"channel": "InGaAs2", "host": "Pr", "guest": "Hf", "share": 0.1, "nitrogen": 0}, "what": "one periodic stack of amorphous Pr₀.₉Hf₀.₁O₁.₅₅ and InGaAs₂(001), with two interfaces", "formula": "Ga24Hf5In24Pr46As40O91", "method": "A stack is periodic, with two abrupt interfaces on InGaAs₂(001), and has no native oxide, interlayer, hydrogen or fixed charge. Both of the channel's faces end in Ga and In. The insulator has just enough extra anions to take the electrons of the faces' cut bonds. The channel is an unstrained, ordered cell of eight atoms, and not a random alloy. The insulator was melted and quenched between the faces by the learned potential PET-MAD, with every mass set to 25 u, under restraints that keep the channel whole, its back bonds free of anions, the anions apart and the film unpolarised. Then r²SCAN relaxed it for up to about eight steps at one k-point, with the channel's inner planes held, and lined up the two sides by the potentials at their atoms. The insulator's edges are medians over 6 cells of the glass alone, which PET-MAD quenched and r²SCAN relaxed. They are from PBE0 with 1/ε∞ of exact exchange, in one snapshot of PET-MAD's zero-point and 300 K vibrations. The channel's edges are HSE06's at r²SCAN's lattice, with the valence edge raised as spin–orbit coupling raises r²SCAN's. The code is our DFT code, but for the channel's lattice and spin–orbit shift and the glass's ε∞, which are VASP's.", "check_against_measurements": {"summary": "This method failed its check, against internal photoemission from one group on 12 channels and photoemission from seven groups on silicon. Between channels, a change in the insulator's conduction edge over the channel's valence edge was 0.68 eV off (root mean square), where 0.5 was allowed and predicting no change gives 0.70. A change of insulator was 0.69 eV off for electrons, against 0.64, and 0.87 for holes, against 0.92. Without silica, both were about twice as far off as predicting no change. Against internal photoemission, the conduction edges of insulators other than silica lay 0.5 eV too low on silicon, on average, and 0.5 eV too high on germanium. Barriers for holes were 0.7 eV too high on average, and Al₂O₃'s and HfO₂'s on silicon 0.9 to 2.3 eV too high. Nine of the alloy channels weren't compared, SiGe among them. The channel's gap, which the barrier for electrons subtracts, is unchecked, as are the density, the permittivity and the bonds.", "properties": {}}, "known_limit": "Where our DFT code holds a lanthanide's 4f shell in the core, it uses pslibrary's PAW files with an added f projector. That projector was set by agreement with VASP, so a repeat in VASP isn't wholly independent.", "caveats": ["The potential feels no long-range field, and it sets where the ions near the interface end up, and so the interface's dipole. Melting eight pairs again in r²SCAN moved their mean barriers by up to 0.7 eV, and the standard errors leave that out.", "A stack has a gap if r²SCAN gives it over 0.3 eV at its one k-point. The others are averaged in, and the mean is unsound if they are the majority.", "The learned potential treated Pr as La. DFT has Pr with its 4f shell in the core, so the edges leave out any 4f levels.", "By our own rule, a cell is partly crystallised if its cations' strongest Bragg peak is over half a perfect crystal's. Glassy ones have 0.15 to 0.4 of it, and some lie between.", "The hybrid's gaps of these glasses can miss those of real films by about 2 eV either way. Silica's is 9.9 eV against a measured 8.9 (Afanas'ev and Stesmans, 2000)."], "this_stack": {"electron_barrier_ev": 2.763, "hole_barrier_ev": 1.561, "r2scan_gap_at_one_k_point_ev": 1.413}, "mean_of_all_stacks": {"electron_barrier_ev": 2.492, "hole_barrier_ev": 1.83, "percent_with_a_gap": 100.0}, "partly_crystallised": false, "strongest_bragg_peak_of_the_cations": 0.301, "mean_atom_of_the_channel_faces": {"bonds_to_insulator_anions": 2.062, "bonds_to_insulator_cations": 0.0, "bonds_along_the_face": 0.0, "share_with_under_four_bonds": 0.0}, "largest_force_left_ev_angstrom": 0.234, "quench_ps": 13.8, "structure_from_learned_potential": {"lattice_angstrom": [[11.782, 0.0, 0.0], [0.0, 11.782, 0.0], [0.0, 0.0, 34.475]], "sites_fractional": [["Ga", 0.0309, 0.0103, 0.4261], ["In", 0.276, 0.236, 0.4358], ["Ga", 0.0408, 0.5231, 0.4226], ["In", 0.2665, 0.7609, 0.4231], ["Ga", 0.4784, 0.9769, 0.4287], ["In", 0.7058, 0.1631, 0.4361], ["Ga", 0.4982, 0.4812, 0.4229], ["In", 0.7034, 0.7193, 0.4357], ["As", 0.133, 0.3661, 0.3883], ["As", 0.3896, 0.1203, 0.3849], ["As", 0.1183, 0.8721, 0.3818], ["As", 0.3924, 0.6211, 0.3835], ["As", 0.6229, 0.3469, 0.388], ["As", 0.8811, 0.1145, 0.3893], ["As", 0.6086, 0.8626, 0.3874], ["As", 0.8811, 0.6287, 0.39], ["Ga", 0.9999, 0.2517, 0.3443], ["In", 0.2513, 0.0025, 0.341], ["Ga", 0.9967, 0.7484, 0.3414], ["In", 0.25, 0.4981, 0.3419], ["Ga", 0.4994, 0.2468, 0.3412], ["In", 0.7483, 0.9941, 0.3431], ["Ga", 0.499, 0.7483, 0.3406], ["In", 0.7495, 0.4947, 0.3435], ["As", 0.1151, 0.125, 0.299], ["As", 0.385, 0.375, 0.299], ["As", 0.1151, 0.625, 0.299], ["As", 0.385, 0.875, 0.299], ["As", 0.6151, 0.125, 0.299], ["As", 0.885, 0.375, 0.299], ["As", 0.6151, 0.625, 0.299], ["As", 0.885, 0.875, 0.299], ["Ga", 0.0, 0.0, 0.2563], ["In", 0.25, 0.25, 0.2563], ["Ga", 0.0, 0.5, 0.2563], ["In", 0.25, 0.75, 0.2563], ["Ga", 0.5, 0.0, 0.2563], ["In", 0.75, 0.25, 0.2563], ["Ga", 0.5, 0.5, 0.2563], ["In", 0.75, 0.75, 0.2563], ["As", 0.1151, 0.375, 0.2136], ["As", 0.385, 0.125, 0.2136], ["As", 0.1151, 0.875, 0.2136], ["As", 0.385, 0.625, 0.2136], ["As", 0.6151, 0.375, 0.2136], ["As", 0.885, 0.125, 0.2136], ["As", 0.6151, 0.875, 0.2136], ["As", 0.885, 0.625, 0.2136], ["Ga", 0.0, 0.25, 0.1709], ["In", 0.25, 0.0, 0.1709], ["Ga", 0.0, 0.75, 0.1709], ["In", 0.25, 0.5, 0.1709], ["Ga", 0.5, 0.25, 0.1709], ["In", 0.75, 0.0, 0.1709], ["Ga", 0.5, 0.75, 0.1709], ["In", 0.75, 0.5, 0.1709], ["As", 0.1151, 0.125, 0.1282], ["As", 0.385, 0.375, 0.1282], ["As", 0.1151, 0.625, 0.1282], ["As", 0.385, 0.875, 0.1282], ["As", 0.6151, 0.125, 0.1282], ["As", 0.885, 0.375, 0.1282], ["As", 0.6151, 0.625, 0.1282], ["As", 0.885, 0.875, 0.1282], ["Ga", 0.0027, 0.0022, 0.0854], ["In", 0.2528, 0.248, 0.084], ["Ga", 0.0021, 0.5008, 0.0864], ["In", 0.2483, 0.7527, 0.0853], ["Ga", 0.5004, 0.0019, 0.0848], ["In", 0.7503, 0.252, 0.0846], ["Ga", 0.5006, 0.5004, 0.0847], ["In", 0.747, 0.7523, 0.085], ["As", 0.1264, 0.3903, 0.0419], ["As", 0.3945, 0.1286, 0.0386], ["As", 0.1264, 0.8892, 0.0408], ["As", 0.3835, 0.6282, 0.0415], ["As", 0.6249, 0.3869, 0.0403], ["As", 0.8935, 0.1295, 0.0413], ["As", 0.6166, 0.8793, 0.0396], ["As", 0.889, 0.6293, 0.0439], ["Ga", 0.9922, 0.2822, 0.0034], ["In", 0.2888, 0.9785, 0.9945], ["Ga", 0.0136, 0.7505, 0.0052], ["In", 0.2323, 0.541, 0.9946], ["Ga", 0.5343, 0.2457, 0.9982], ["In", 0.743, 0.023, 0.9997], ["Ga", 0.4829, 0.7644, 0.9999], ["In", 0.7789, 0.4955, 0.9974], ["Pr", 0.0149, 0.0286, 0.9375], ["O", 0.9597, 0.6691, 0.5449], ["O", 0.117, 0.661, 0.978], ["O", 0.5668, 0.3161, 0.5328], ["Pr", 0.9655, 0.0692, 0.596], ["Pr", 0.5952, 0.6835, 0.6283], ["O", 0.5375, 0.6903, 0.9568], ["O", 0.7074, 0.8342, 0.5988], ["Pr", 0.6135, 0.9983, 0.635], ["O", 0.2211, 0.8642, 0.6232], ["Pr", 0.7398, 0.2413, 0.5542], ["O", 0.5947, 0.874, 0.9039], ["Pr", 0.2334, 0.5045, 0.8705], ["O", 0.4811, 0.1089, 0.8722], ["O", 0.9917, 0.8754, 0.6218], ["O", 0.5665, 0.4313, 0.8643], ["O", 0.4597, 0.6765, 0.6804], ["O", 0.2829, 0.6945, 0.8916], ["O", 0.5464, 0.6631, 0.564], ["O", 0.1079, 0.1132, 0.5424], ["Pr", 0.0735, 0.7007, 0.7502], ["Pr", 0.9409, 0.3484, 0.9118], ["Hf", 0.4878, 0.5153, 0.7039], ["Pr", 0.2805, 0.0569, 0.8799], ["Pr", 0.2952, 0.3542, 0.7515], ["O", 0.6428, 0.8465, 0.6812], ["O", 0.2809, 0.2807, 0.8842], ["O", 0.3583, 0.8966, 0.4519], ["O", 0.806, 0.0209, 0.6427], ["O", 0.9304, 0.5521, 0.7603], ["O", 0.8405, 0.0411, 0.5458], ["O", 0.1688, 0.711, 0.6834], ["O", 0.4083, 0.2109, 0.7809], ["O", 0.6379, 0.7829, 0.7868], ["O", 0.3324, 0.8881, 0.6982], ["Pr", 0.3681, 0.751, 0.5567], ["O", 0.7614, 0.6216, 0.6718], ["O", 0.5081, 0.9989, 0.7644], ["Pr", 0.7574, 0.7728, 0.929], ["O", 0.4482, 0.8335, 0.6193], ["Pr", 0.9882, 0.7447, 0.4874], ["O", 0.6693, 0.2155, 0.6602], ["O", 0.9826, 0.0687, 0.699], ["O", 0.1164, 0.9127, 0.8961], ["O", 0.9843, 0.4506, 0.467], ["O", 0.1065, 0.3969, 0.7178], ["Pr", 0.587, 0.1799, 0.7455], ["O", 0.3225, 0.5133, 0.7123], ["O", 0.7811, 0.7753, 0.4848], ["O", 0.6576, 0.2801, 0.8024], ["O", 0.734, 0.5529, 0.9425], ["Pr", 0.1043, 0.226, 0.6777], ["O", 0.7641, 0.4768, 0.5167], ["O", 0.045, 0.5097, 0.8881], ["O", 0.1295, 0.3935, 0.5318], ["O", 0.9151, 0.7695, 0.7867], ["O", 0.1254, 0.1207, 0.4475], ["Pr", 0.2445, 0.8055, 0.831], ["O", 0.9742, 0.1562, 0.8909], ["O", 0.765, 0.4089, 0.5944], ["O", 0.7961, 0.2466, 0.4803], ["O", 0.4718, 0.3206, 0.9565], ["Pr", 0.4688, 0.2842, 0.6438], ["O", 0.168, 0.7951, 0.5288], ["O", 0.8326, 0.3085, 0.712], ["O", 0.6102, 0.0657, 0.5664], ["Pr", 0.2041, 0.9846, 0.5027], ["O", 0.1246, 0.8973, 0.7511], ["Pr", 0.5172, 0.6048, 0.8145], ["Pr", 0.6459, 0.0894, 0.9087], ["Hf", 0.7177, 0.3923, 0.8385], ["O", 0.9295, 0.2291, 0.6415], ["O", 0.3899, 0.8892, 0.8704], ["Hf", 0.8228, 0.1493, 0.6821], ["O", 0.2329, 0.0727, 0.9475], ["O", 0.272, 0.4743, 0.9405], ["O", 0.1266, 0.6419, 0.8201], ["Pr", 0.9292, 0.4774, 0.5619], ["Pr", 0.4657, 0.1486, 0.5241], ["O", 0.3808, 0.2051, 0.5839], ["Pr", 0.9512, 0.3533, 0.7601], ["Pr", 0.5503, 0.5025, 0.9283], ["O", 0.3886, 0.4043, 0.4505], ["O", 0.8835, 0.3673, 0.9777], ["O", 0.3549, 0.4532, 0.8151], ["O", 0.5632, 0.4741, 0.6531], ["Pr", 0.716, 0.9084, 0.5387], ["O", 0.4541, 0.1013, 0.6584], ["O", 0.6282, 0.1397, 0.9764], ["Pr", 0.0161, 0.2367, 0.4969], ["Pr", 0.1741, 0.5146, 0.6618], ["Pr", 0.0751, 0.7253, 0.9147], ["O", 0.9335, 0.2727, 0.5536], ["O", 0.2259, 0.1804, 0.7266], ["Pr", 0.273, 0.2785, 0.9506], ["Hf", 0.4439, 0.7797, 0.9107], ["Pr", 0.7707, 0.4236, 0.6579], ["O", 0.3707, 0.5871, 0.5166], ["O", 0.0191, 0.9295, 0.4717], ["Pr", 0.1091, 0.9167, 0.6799], ["O", 0.4776, 0.341, 0.7144], ["O", 0.2918, 0.2093, 0.4952], ["Pr", 0.5638, 0.5122, 0.5241], ["Pr", 0.3338, 0.0186, 0.6116], ["O", 0.6121, 0.5619, 0.4527], ["O", 0.9428, 0.8135, 0.7091], ["O", 0.3628, 0.9667, 0.5448], ["Pr", 0.7911, 0.4347, 0.4578], ["O", 0.7554, 0.0732, 0.7302], ["O", 0.9496, 0.8136, 0.9612], ["O", 0.3859, 0.8516, 0.9671], ["O", 0.7179, 0.0284, 0.8474], ["Pr", 0.2411, 0.4876, 0.488], ["O", 0.7972, 0.9862, 0.943], ["O", 0.5769, 0.0623, 0.4618], ["O", 0.2463, 0.0039, 0.8189], ["O", 0.5169, 0.6539, 0.881], ["O", 0.7556, 0.2858, 0.8851], ["O", 0.2824, 0.6456, 0.6126], ["Pr", 0.5628, 0.9237, 0.8285], ["Pr", 0.9266, 0.9708, 0.7572], ["O", 0.0265, 0.5453, 0.6172], ["Pr", 0.7707, 0.667, 0.7518], ["O", 0.2491, 0.3413, 0.6395], ["Pr", 0.9293, 0.6042, 0.8339], ["Pr", 0.4468, 0.2814, 0.8409], ["O", 0.3996, 0.7618, 0.7947], ["Pr", 0.8322, 0.8092, 0.6552], ["O", 0.1396, 0.6314, 0.4478], ["Pr", 0.0909, 0.7294, 0.5912], ["Pr", 0.5126, 0.8198, 0.732], ["Pr", 0.861, 0.1556, 0.838], ["Hf", 0.3237, 0.7617, 0.6568], ["O", 0.5743, 0.5839, 0.7464], ["O", 0.8894, 0.7207, 0.8866], ["O", 0.9596, 0.1567, 0.783], ["O", 0.8917, 0.3805, 0.8303], ["O", 0.0645, 0.2407, 0.958], ["O", 0.1555, 0.1039, 0.6267], ["Pr", 0.2996, 0.0296, 0.7568], ["O", 0.7261, 0.5524, 0.816], ["Pr", 0.2005, 0.2678, 0.577]]}, "structure_after_r2scan": {"lattice_angstrom": [[11.782, 0.0, 0.0], [0.0, 11.782, 0.0], [0.0, 0.0, 34.475]], "sites_fractional": [["Ga", 0.0214, 0.0102, 0.4274], ["In", 0.2633, 0.2337, 0.4353], ["Ga", 0.0294, 0.5357, 0.4211], ["In", 0.2602, 0.766, 0.4225], ["Ga", 0.4674, 0.9873, 0.431], ["In", 0.6985, 0.1687, 0.4379], ["Ga", 0.4911, 0.4819, 0.4231], ["In", 0.6968, 0.7245, 0.4381], ["As", 0.1234, 0.3705, 0.3892], ["As", 0.384, 0.1255, 0.3839], ["As", 0.1139, 0.8768, 0.381], ["As", 0.3873, 0.6236, 0.3836], ["As", 0.6187, 0.3494, 0.3885], ["As", 0.8727, 0.1152, 0.3899], ["As", 0.5999, 0.8653, 0.389], ["As", 0.8723, 0.6373, 0.3883], ["Ga", 0.9955, 0.2497, 0.3454], ["In", 0.2513, 0.0022, 0.341], ["Ga", 0.9959, 0.7499, 0.3415], ["In", 0.2478, 0.4958, 0.3427], ["Ga", 0.4986, 0.2465, 0.3415], ["In", 0.7442, 0.9907, 0.3445], ["Ga", 0.4983, 0.7483, 0.3412], ["In", 0.7481, 0.4942, 0.3446], ["As", 0.1151, 0.125, 0.299], ["As", 0.385, 0.375, 0.299], ["As", 0.1151, 0.625, 0.299], ["As", 0.385, 0.875, 0.299], ["As", 0.6151, 0.125, 0.299], ["As", 0.885, 0.375, 0.299], ["As", 0.6151, 0.625, 0.299], ["As", 0.885, 0.875, 0.299], ["Ga", 0.0, 0.0, 0.2563], ["In", 0.25, 0.25, 0.2563], ["Ga", 0.0, 0.5, 0.2563], ["In", 0.25, 0.75, 0.2563], ["Ga", 0.5, 0.0, 0.2563], ["In", 0.75, 0.25, 0.2563], ["Ga", 0.5, 0.5, 0.2563], ["In", 0.75, 0.75, 0.2563], ["As", 0.1151, 0.375, 0.2136], ["As", 0.385, 0.125, 0.2136], ["As", 0.1151, 0.875, 0.2136], ["As", 0.385, 0.625, 0.2136], ["As", 0.6151, 0.375, 0.2136], ["As", 0.885, 0.125, 0.2136], ["As", 0.6151, 0.875, 0.2136], ["As", 0.885, 0.625, 0.2136], ["Ga", 0.0, 0.25, 0.1709], ["In", 0.25, 0.0, 0.1709], ["Ga", 0.0, 0.75, 0.1709], ["In", 0.25, 0.5, 0.1709], ["Ga", 0.5, 0.25, 0.1709], ["In", 0.75, 0.0, 0.1709], ["Ga", 0.5, 0.75, 0.1709], ["In", 0.75, 0.5, 0.1709], ["As", 0.1151, 0.125, 0.1282], ["As", 0.385, 0.375, 0.1282], ["As", 0.1151, 0.625, 0.1282], ["As", 0.385, 0.875, 0.1282], ["As", 0.6151, 0.125, 0.1282], ["As", 0.885, 0.375, 0.1282], ["As", 0.6151, 0.625, 0.1282], ["As", 0.885, 0.875, 0.1282], ["Ga", 0.9998, 0.0046, 0.085], ["In", 0.2491, 0.2513, 0.0831], ["Ga", 0.0006, 0.5017, 0.0857], ["In", 0.2454, 0.755, 0.0856], ["Ga", 0.499, 0.0017, 0.0844], ["In", 0.7494, 0.2527, 0.0844], ["Ga", 0.4996, 0.5003, 0.0849], ["In", 0.7446, 0.7539, 0.0845], ["As", 0.1239, 0.3938, 0.0399], ["As", 0.3887, 0.1267, 0.04], ["As", 0.1198, 0.8891, 0.0418], ["As", 0.3788, 0.6271, 0.0432], ["As", 0.6197, 0.3845, 0.0412], ["As", 0.8913, 0.1329, 0.0403], ["As", 0.6118, 0.8785, 0.0386], ["As", 0.8826, 0.6255, 0.0444], ["Ga", 0.9839, 0.2903, 0.001], ["In", 0.2743, 0.985, 0.9948], ["Ga", 0.005, 0.75, 0.0065], ["In", 0.2322, 0.5493, 0.9925], ["Ga", 0.5242, 0.2442, 0.9991], ["In", 0.7371, 0.0269, 0.9994], ["Ga", 0.4686, 0.766, 0.0003], ["In", 0.7666, 0.4968, 0.9967], ["Pr", 0.9957, 0.0371, 0.9361], ["O", 0.9335, 0.6792, 0.5514], ["O", 0.1098, 0.6644, 0.9787], ["O", 0.5622, 0.312, 0.5274], ["Pr", 0.9499, 0.0638, 0.6026], ["Pr", 0.5789, 0.6739, 0.6294], ["O", 0.5075, 0.6867, 0.9569], ["O", 0.6894, 0.8321, 0.5994], ["Pr", 0.5904, 0.9865, 0.6344], ["O", 0.1997, 0.8718, 0.6269], ["Pr", 0.7343, 0.2413, 0.5521], ["O", 0.5729, 0.8676, 0.9066], ["Pr", 0.2272, 0.5201, 0.8699], ["O", 0.4547, 0.1141, 0.8755], ["O", 0.9742, 0.8729, 0.625], ["O", 0.5499, 0.4356, 0.8646], ["O", 0.4376, 0.6728, 0.6807], ["O", 0.2494, 0.7083, 0.8938], ["O", 0.5295, 0.6493, 0.5666], ["O", 0.1044, 0.1166, 0.5449], ["Pr", 0.0558, 0.6978, 0.7519], ["Pr", 0.9297, 0.3498, 0.9084], ["Hf", 0.4667, 0.5157, 0.7063], ["Pr", 0.2598, 0.0629, 0.8796], ["Pr", 0.2811, 0.35, 0.7529], ["O", 0.6279, 0.8307, 0.6832], ["O", 0.265, 0.2845, 0.8833], ["O", 0.3496, 0.8982, 0.4514], ["O", 0.7836, 0.0131, 0.6474], ["O", 0.9112, 0.5575, 0.7642], ["O", 0.8406, 0.0582, 0.5468], ["O", 0.1491, 0.7106, 0.685], ["O", 0.3956, 0.207, 0.7831], ["O", 0.614, 0.7834, 0.7915], ["O", 0.3165, 0.8841, 0.7024], ["Pr", 0.3575, 0.7507, 0.5573], ["O", 0.7582, 0.6066, 0.6533], ["O", 0.4906, 0.9968, 0.7622], ["Pr", 0.7441, 0.7714, 0.9312], ["O", 0.4319, 0.8409, 0.6207], ["Pr", 0.985, 0.7381, 0.4923], ["O", 0.6434, 0.2064, 0.6765], ["O", 0.9691, 0.0634, 0.7021], ["O", 0.0982, 0.9202, 0.8972], ["O", 0.9746, 0.4794, 0.4676], ["O", 0.0908, 0.3995, 0.7217], ["Pr", 0.5738, 0.1798, 0.7462], ["O", 0.3044, 0.517, 0.7175], ["O", 0.775, 0.7841, 0.4861], ["O", 0.652, 0.2839, 0.8038], ["O", 0.7087, 0.5652, 0.9458], ["Pr", 0.0761, 0.2294, 0.6816], ["O", 0.7476, 0.4872, 0.5205], ["O", 0.0386, 0.5166, 0.8894], ["O", 0.1569, 0.358, 0.518], ["O", 0.9002, 0.7781, 0.7927], ["O", 0.1075, 0.1269, 0.4483], ["Pr", 0.224, 0.8141, 0.8305], ["O", 0.9523, 0.1595, 0.8889], ["O", 0.73, 0.3847, 0.5983], ["O", 0.7951, 0.2524, 0.4805], ["O", 0.4564, 0.3226, 0.9599], ["Pr", 0.4284, 0.2833, 0.6464], ["O", 0.1547, 0.784, 0.5316], ["O", 0.8352, 0.304, 0.7126], ["O", 0.6048, 0.0659, 0.5669], ["Pr", 0.1981, 0.9886, 0.5019], ["O", 0.1123, 0.8917, 0.7551], ["Pr", 0.502, 0.6081, 0.8148], ["Pr", 0.6146, 0.0651, 0.9105], ["Hf", 0.7023, 0.4022, 0.84], ["O", 0.8995, 0.2184, 0.6432], ["O", 0.3688, 0.8936, 0.8723], ["Hf", 0.8036, 0.1381, 0.6874], ["O", 0.221, 0.0806, 0.9487], ["O", 0.2875, 0.4871, 0.9394], ["O", 0.1134, 0.646, 0.8199], ["Pr", 0.8804, 0.4951, 0.5737], ["Pr", 0.4549, 0.1498, 0.5283], ["O", 0.3491, 0.2202, 0.5825], ["Pr", 0.9366, 0.3573, 0.7636], ["Pr", 0.5228, 0.5026, 0.9292], ["O", 0.3769, 0.4053, 0.4492], ["O", 0.8746, 0.3742, 0.9757], ["O", 0.3397, 0.4541, 0.815], ["O", 0.5388, 0.4684, 0.6555], ["Pr", 0.7179, 0.9131, 0.5411], ["O", 0.4306, 0.0949, 0.6516], ["O", 0.6166, 0.1384, 0.9768], ["Pr", 0.0081, 0.235, 0.5007], ["Pr", 0.1607, 0.5171, 0.6666], ["Pr", 0.0561, 0.7317, 0.9161], ["O", 0.9348, 0.3099, 0.5563], ["O", 0.2127, 0.1785, 0.7251], ["Pr", 0.2601, 0.2857, 0.948], ["Hf", 0.4148, 0.7784, 0.9118], ["Pr", 0.7329, 0.4037, 0.6618], ["O", 0.3624, 0.5973, 0.5127], ["O", 0.0195, 0.9208, 0.4707], ["Pr", 0.0898, 0.9084, 0.6834], ["O", 0.4568, 0.3415, 0.7172], ["O", 0.313, 0.1495, 0.4835], ["Pr", 0.5461, 0.5092, 0.5227], ["Pr", 0.3007, 0.0275, 0.6076], ["O", 0.605, 0.5625, 0.4532], ["O", 0.9179, 0.8051, 0.7138], ["O", 0.3507, 0.9608, 0.5454], ["Pr", 0.7844, 0.4427, 0.4618], ["O", 0.7478, 0.0704, 0.7384], ["O", 0.9322, 0.8142, 0.9648], ["O", 0.3687, 0.854, 0.9696], ["O", 0.6874, 0.0292, 0.8488], ["Pr", 0.2321, 0.4988, 0.4829], ["O", 0.7854, 0.985, 0.9431], ["O", 0.5724, 0.0658, 0.4628], ["O", 0.2307, 0.0078, 0.8184], ["O", 0.4671, 0.6444, 0.8816], ["O", 0.7433, 0.2994, 0.8861], ["O", 0.2696, 0.6543, 0.6131], ["Pr", 0.5296, 0.9282, 0.8265], ["Pr", 0.9211, 0.974, 0.7623], ["O", 0.0415, 0.528, 0.6128], ["Pr", 0.7576, 0.685, 0.7589], ["O", 0.235, 0.3435, 0.6459], ["Pr", 0.9201, 0.6038, 0.836], ["Pr", 0.4328, 0.2853, 0.8416], ["O", 0.3833, 0.7661, 0.797], ["Pr", 0.8139, 0.8043, 0.6565], ["O", 0.1305, 0.6436, 0.4454], ["Pr", 0.0798, 0.7263, 0.5937], ["Pr", 0.4922, 0.8115, 0.7327], ["Pr", 0.8242, 0.1618, 0.8387], ["Hf", 0.3107, 0.7699, 0.6567], ["O", 0.5605, 0.5912, 0.7459], ["O", 0.8733, 0.7201, 0.8885], ["O", 0.9424, 0.162, 0.7876], ["O", 0.8787, 0.3928, 0.8336], ["O", 0.054, 0.2455, 0.956], ["O", 0.1312, 0.1213, 0.6278], ["Pr", 0.2871, 0.0289, 0.756], ["O", 0.7102, 0.563, 0.8181], ["Pr", 0.1638, 0.2875, 0.5817]]}, "definitions": "The barrier for holes is the channel's valence edge less the insulator's, and that for electrons is the insulator's conduction edge less the channel's. By our own rule, the glass's valence edge passes over one filled level for every 20 anions, which in oxides usually puts it 0.2 to 0.7 eV under the highest, and with nitrogen can put it further. Its conduction edge passes over up to as many empty levels that are spread over fewer than ten atoms.", "run_times": ["r²SCAN and HSE06 on the channel's crystal in our DFT code (8 atoms): 279 s on 16 vCPUs (AMD EPYC).", "melt, quench and vibrations of the glass with PET-MAD, 6 runs (97 atoms): 2,466 to 2,612 s each on 4 vCPUs (AMD EPYC).", "r²SCAN relaxation of the glass in our DFT code, 6 runs (97 atoms): 261 to 1,078 s each on 16 vCPUs (AMD EPYC, Intel Xeon).", "levels of the glass in our DFT code, once with HSE06 and twice with dielectric-dependent PBE0, 6 runs (97 atoms): 232 to 570 s each on 16 vCPUs (AMD EPYC, Intel Xeon).", "melt and quench of the insulator on the channel with PET-MAD, 10 runs (230 atoms): 628 to 1,775 s each on 16 vCPUs (AMD EPYC, Intel Xeon).", "r²SCAN relaxation of the stack in our DFT code, 10 runs (230 atoms): 394 to 1,621 s each on 16 vCPUs (AMD EPYC, Intel Xeon)."]}